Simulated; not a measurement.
{"material": "ZrO2 with Er on 6.25% of the cation sites and compensating vacancies on 1.56% of the O sites, as a (111) film at 0% biaxial strain", "wanted": "its permittivity, stiffness and piezoelectric constants", "series": ["ZrO2 with 2 X on cation sites and 1 anion vacancy, in a cell of 32 formula units, as a (111) film at 0% strain: the element X changes", "Fluorite oxides with 2 Er on cation sites and 1 anion vacancy, in a cell of 32 formula units, as a (111) film at 0% strain: the host changes", "ZrO2 with 2 Er on cation sites and 1 anion vacancy, in a cell of 32 formula units, as a (111) film: the strain changes"], "method": "Plane-wave PAW DFT in our DFT code, at 0 K, in a neutral periodic cell of 32 formula units, Zr30Er2O63, with a smooth cutoff centred at 570 eV (510 in HSE06). Structures were searched with the learned potential PET-MAD, and relaxed on the forces of r²SCAN+rVV10. The cations are in one fixed quasi-random arrangement. Vacancies and guest anions are on the lowest sites that a search of each stress-free phase found. The search for the tetragonal phase leans against forms in which Hf and Zr lose their eighth bond, so such a form can lie lower. The film is a bulk cell with no surfaces, whose plane is held at this strain from the same composition's stress-free polar phase (positive is tensile). It can stretch and shear out of that plane. The other phases are clamped to that plane, each in the lowest of the orientations that fit it best. One that wasn't found may last in an orientation that fits less well. The 4f shell of Er is held in the core. Values in r²SCAN, PBEsol and LDA are each relaxed again in that functional, on its own lattice. Gaps are between the last filled and the first empty level on four k-points that include Γ, after a search for lower electronic states, and HSE06's are on the r²SCAN+rVV10 structures. Optical permittivities and Born charges are by perturbation theory, on k-points that our DFT code refines. The ions' harmonic response, the stiffness and the Berry phases are by finite differences on the k-point (¼, ¼, ¼).", "definitions": "Permittivities are relative and at fixed strain, stiffnesses are at fixed field, and piezoelectric constants are the proper ones. All are those of one domain, with no part from moving walls, hopping defects or a change of phase. Axes 1, 2 and 3 are x, y and z, which lie along or near each cell's a, b and c. In the polar phase a is the long axis, and c points along the polarisation as counted from the fluorite structure. The tetragonal phase has a cell like the fluorite's, and its fourfold axis is that of its largest shift, which is usually a. d33f is along the normal of the film, with the plane across it clamped. A mean is a third of the trace. Stiffnesses are the slopes of the stress in the strained state, and C13 is that of σ3. The effective polar frequency is that at which one vibration with all the Born charges' strength would give the ions' part of the permittivity. The shifts are means along axis 3, for a field or a strain along it, and linearity is tested only there. Coordinations are Hoppe's effective ones.", "known_errors": ["Mean errors of r²SCAN+rVV10 against measurements at room temperature, with marks that were set beforehand: monoclinic and polar fluorites' static permittivity, 17% on 4 values (mark 25%); bulk yttria-stabilised zirconia's static permittivity, 21% on 4 values (mark 20%) and 44% on 1 change with doping, which misses; doped tetragonal and cubic films' static permittivity, 41% on 6 values (mark 25%), which misses; yttria-stabilised zirconia's optical permittivity, 9% on 1 value (mark 10%).", "For HfO2 and its alloys alone, the sizes were off by these amounts: static permittivity −31 to +145% (8 values).", "For ZrO2 and its alloys alone, the sizes were off by these amounts: static permittivity −11 to +27% (6 values); optical permittivity +9% (1 value).", "Laboratories differ by up to about half on these permittivities. Stiffnesses, piezoelectric constants, strained films and uncompensated vacancies weren't checked against measurements.", "Against denser k-meshes, in one or two doped cells, the semilocal permittivities, stiffnesses and e33 moved by 0.2% at most, and the shears' e by under 2%, but the one k-point splits tetragonal HfO2's two equal principal values by up to 6%.", "In 16 polar cells VASP, along our DFT code's patterns of shifts, differed on average by 2.9% in the ions' part of ε33, 3.7% in e33 and 0.6% in C33.", "In 3 doped hafnias, the standard deviation between two or three quasi-random arrangements was 0 to 2% in the monoclinic phase's mean static permittivity, 1 to 5% in the polar one's, 18 to 39% in the tetragonal one's and 7 to 43% in e33.", "In 5 doped zirconias, the standard deviation between two or three quasi-random arrangements was 0 to 1% in the monoclinic phase's mean static permittivity, 1 to 10% in the polar one's, 2 to 7% in the tetragonal one's and 3 to 32% in e33."], "phases": {"polar orthorhombic (Pca2₁)": {"mean_static_permittivity": {"r²SCAN+rVV10": 25.2, "r²SCAN": 26.0, "PBEsol": 26.5, "LDA": 25.0}, "static_permittivity_normal_to_the_film": {"r²SCAN+rVV10": 24.9, "r²SCAN": 25.7, "PBEsol": 26.2, "LDA": 24.8}, "static_permittivity_11_22_33": {"r²SCAN+rVV10": [21.1, 26.4, 28.2], "r²SCAN": [21.6, 27.4, 28.9], "PBEsol": [22.3, 28.3, 28.9], "LDA": [21.0, 26.3, 27.6]}, "mean_optical_permittivity": {"r²SCAN+rVV10": 4.98, "r²SCAN": 4.95, "PBEsol": 5.42, "LDA": 5.41}, "e33_C_per_m2": {"r²SCAN+rVV10": -1.43, "r²SCAN": -1.21, "PBEsol": -1.3, "LDA": -1.53}, "e31_C_per_m2": {"r²SCAN+rVV10": -1.21, "r²SCAN": -1.47, "PBEsol": -1.11, "LDA": -0.68}, "e32_C_per_m2": {"r²SCAN+rVV10": -1.75, "r²SCAN": -1.7, "PBEsol": -1.61, "LDA": -1.58}, "e15_C_per_m2": {"r²SCAN+rVV10": -0.16, "r²SCAN": -0.21, "PBEsol": -0.17, "LDA": -0.07}, "e24_C_per_m2": {"r²SCAN+rVV10": 0.72, "r²SCAN": 0.72, "PBEsol": 0.77, "LDA": 0.79}, "d33f_pm_per_V": {"r²SCAN+rVV10": -1.78, "r²SCAN": -1.84, "PBEsol": -1.55, "LDA": -1.16}, "C11_C22_C33_GPa": {"r²SCAN+rVV10": [360, 376, 371], "r²SCAN": [340, 375, 375], "PBEsol": [349, 364, 361], "LDA": [382, 383, 374]}, "C23_C13_C12_GPa": {"r²SCAN+rVV10": [126, 113, 146], "r²SCAN": [126, 105, 136], "PBEsol": [125, 113, 144], "LDA": [134, 131, 164]}, "C44_C55_C66_GPa": {"r²SCAN+rVV10": [81, 77, 112], "r²SCAN": [80, 72, 107], "PBEsol": [76, 73, 106], "LDA": [80, 80, 115]}, "gap_eV": {"r²SCAN+rVV10": 3.72, "r²SCAN": 3.8, "PBEsol": 3.33, "LDA": 3.31, "HSE06": 4.83}, "lattice_constants_A": {"r²SCAN+rVV10": [5.274, 5.076, 5.116], "r²SCAN": [5.29, 5.087, 5.13], "PBEsol": [5.26, 5.065, 5.104], "LDA": [5.215, 5.031, 5.064]}, "what_explains_them_in_r²SCAN+rVV10": {"volume_per_cation_site_A3": 34.24, "density_g_per_cm3": 6.182, "by_element": {"Er": {"coordination": 6.4, "bond_A": 2.251, "bader_charge_e": 2.2, "mean_born_charge_e": 3.94, "shift_against_O_pm_per_MV_per_cm": 1.24, "shift_against_O_pm_per_percent_of_strain": -1.66}, "Zr": {"coordination": 6.6, "bond_A": 2.144, "bader_charge_e": 2.69, "mean_born_charge_e": 5.34, "shift_against_O_pm_per_MV_per_cm": 0.97, "shift_against_O_pm_per_percent_of_strain": -1.07}, "O": {"coordination": 3.4, "bond_A": 2.148, "bader_charge_e": -1.35, "mean_born_charge_e": -2.67}}, "mean_stress_in_the_plane_GPa": 0.1, "anions'_mean_polar_shift_A": 0.269, "vacancies'_and_guest_anions'_sites": [{"what": "anion vacancy", "bonded_sites": ["Er", "Zr", "Zr"], "nearest_dopant_A": 2.0}], "effective_polar_frequency_per_cm": 298, "ions'_part_of_the_permittivity_33": {"linear": 23.2, "between fields of ±1 MV/cm": 23.3}, "with_the_ions_clamped": {"e33_C_per_m2": 0.61, "C33_GPa": 417}, "ions'_part_of_e33_C_per_m2": {"linear": -2.04, "between strains of ±0.5%": -2.04}}}, "tetragonal (P4₂/nmc)": {"orientation": "It has its fourfold axis at about 55° to the film's normal.", "mean_static_permittivity": {"r²SCAN+rVV10": 40.7, "r²SCAN": 44.8, "PBEsol": 43.0, "LDA": 36.5}, "static_permittivity_normal_to_the_film": {"r²SCAN+rVV10": 39.6, "r²SCAN": 43.4, "PBEsol": 41.3, "LDA": 34.5}, "static_permittivity's_principal_values": {"r²SCAN+rVV10": [20.4, 50.3, 51.4], "r²SCAN": [20.3, 56.6, 57.6], "PBEsol": [22.0, 53.2, 54.0], "LDA": [22.6, 42.3, 44.6]}, "mean_optical_permittivity": {"r²SCAN+rVV10": 5.03, "r²SCAN": 5.0, "PBEsol": 5.5, "LDA": 5.5}, "gap_eV": {"r²SCAN+rVV10": 4.53, "r²SCAN": 4.55, "PBEsol": 3.96, "LDA": 3.91, "HSE06": 5.65}, "lattice_constants_A": {"r²SCAN+rVV10": [5.201, 5.093, 5.103], "r²SCAN": [5.221, 5.104, 5.114], "PBEsol": [5.18, 5.081, 5.091], "LDA": [5.123, 5.043, 5.055]}, "share_of_Hf_and_Zr_with_eight_bonds_of_those_that_vacancies_allow": {"r²SCAN+rVV10": 0.99, "r²SCAN": 0.99, "PBEsol": 0.99, "LDA": 0.99}, "what_explains_them_in_r²SCAN+rVV10": {"angles_deg": [89.9, 91.0, 90.7], "volume_per_cation_site_A3": 33.78, "density_g_per_cm3": 6.266, "by_element": {"Er": {"coordination": 7.7, "bond_A": 2.309, "bader_charge_e": 2.23, "mean_born_charge_e": 3.99, "shift_against_O_pm_per_MV_per_cm": 1.58}, "Zr": {"coordination": 6.7, "bond_A": 2.156, "bader_charge_e": 2.69, "mean_born_charge_e": 5.41, "shift_against_O_pm_per_MV_per_cm": 1.83}, "O": {"coordination": 3.4, "bond_A": 2.164, "bader_charge_e": -1.35, "mean_born_charge_e": -2.7}}, "mean_stress_in_the_plane_GPa": 0.6, "anions'_mean_tetragonal_shift_along_a_b_c_A": [0.23, 0.0, 0.04], "vacancies'_and_guest_anions'_sites": [{"what": "anion vacancy", "bonded_sites": ["Zr", "Zr", "Zr", "Zr"], "nearest_dopant_A": 4.0}], "effective_polar_frequency_per_cm": 226, "ions'_part_of_the_permittivity_33": {"linear": 45.7, "between fields of ±1 MV/cm": 45.8}}}, "monoclinic (P2₁/c)": {"not_found": "It relaxed to a structure nearer to the tetragonal phase. It ended 0.14 Å rms from the pure tetragonal phase, with 0 atoms over 0.7 Å from its sites, and 10% of the way to the monoclinic phase."}}, "r²SCAN+rVV10_structure_of_the_polar_phase": {"cell_A": [[10.549, 0.002, 0.012], [-0.009, 10.152, 0.012], [-0.009, 0.002, 10.231]], "fractional_positions": {"Er": "0.9877 0.9948 0.9973; 0.7666 0.4842 0.7412", "Zr": "0.9850 0.9910 0.5019; 0.0165 0.7561 0.7505; 0.0177 0.7583 0.2499; 0.9841 0.4916 0.9997; 0.9859 0.4912 0.4972; 0.0153 0.2578 0.7509; 0.0164 0.2598 0.2497; 0.7647 0.9879 0.7474; 0.7676 0.9947 0.2542; 0.7413 0.7680 0.0175; 0.7362 0.7589 0.4984; 0.7657 0.4917 0.2506; 0.7353 0.2579 0.0016; 0.7349 0.2548 0.4973; 0.4848 0.9923 0.9970; 0.4840 0.9944 0.4967; 0.4977 0.7630 0.7408; 0.5136 0.7584 0.2486; 0.4866 0.4903 0.0037; 0.4877 0.4882 0.5038; 0.5154 0.2561 0.7514; 0.5151 0.2587 0.2498; 0.2597 0.9934 0.7501; 0.2652 0.9923 0.2480; 0.2351 0.7570 0.9999; 0.2330 0.7580 0.4983; 0.2671 0.4888 0.7511; 0.2671 0.4917 0.2524; 0.2333 0.2612 0.0041; 0.2342 0.2574 0.5000", "O": "0.8575 0.8499 0.8732; 0.8838 0.8523 0.6251; 0.8673 0.8568 0.3771; 0.8799 0.8533 0.1324; 0.9277 0.5968 0.8256; 0.8240 0.5926 0.5572; 0.9357 0.5889 0.3145; 0.8135 0.5899 0.0656; 0.8718 0.3462 0.8771; 0.8862 0.3524 0.6208; 0.8649 0.3566 0.3737; 0.8846 0.3605 0.1261; 0.9299 0.0872 0.8032; 0.8126 0.0841 0.5650; 0.9337 0.0925 0.3233; 0.8128 0.0960 0.0795; 0.6145 0.8604 0.8736; 0.6294 0.8898 0.6241; 0.6141 0.8914 0.3748; 0.6335 0.9000 0.1263; 0.5846 0.6442 0.5977; 0.6832 0.6608 0.3206; 0.5729 0.6579 0.0712; 0.6145 0.3915 0.8759; 0.6298 0.3806 0.6189; 0.6163 0.3948 0.3731; 0.6346 0.3925 0.1257; 0.6781 0.1484 0.8278; 0.5669 0.1534 0.5735; 0.6798 0.1588 0.3224; 0.5628 0.1603 0.0703; 0.3609 0.8579 0.8713; 0.3798 0.8595 0.6191; 0.3640 0.8562 0.3709; 0.3881 0.8571 0.1205; 0.4452 0.5926 0.8273; 0.3279 0.5981 0.5793; 0.4350 0.5936 0.3284; 0.3216 0.5932 0.0761; 0.3667 0.3567 0.8754; 0.3847 0.3560 0.6258; 0.3676 0.3576 0.3771; 0.3833 0.3566 0.1269; 0.4330 0.0860 0.8177; 0.3160 0.0920 0.5711; 0.4329 0.0916 0.3205; 0.3182 0.0895 0.0681; 0.1186 0.8860 0.8688; 0.1336 0.8932 0.6217; 0.1153 0.8937 0.3744; 0.1402 0.8881 0.1270; 0.1859 0.6536 0.8221; 0.0718 0.6559 0.5726; 0.1832 0.6571 0.3240; 0.0663 0.6605 0.0693; 0.1175 0.3944 0.8755; 0.1367 0.3938 0.6256; 0.1174 0.3930 0.3748; 0.1358 0.4014 0.1262; 0.1800 0.1570 0.8263; 0.0675 0.1593 0.5699; 0.1848 0.1593 0.3212; 0.0717 0.1703 0.0771"}}, "run_times": ["one phase's search with PET-MAD, and its r²SCAN+rVV10 relaxations in our DFT code, 6 runs (95 atoms): 466 to 1,562 s each on 8 vCPUs (AMD EPYC).", "one phase's r²SCAN+rVV10 relaxations in our DFT code as a clamped film, with starts and steps from PET-MAD, 3 runs (95 atoms): 136 to 477 s each on 8 vCPUs (AMD EPYC, Intel Xeon).", "r²SCAN+rVV10 relaxations and responses to fields and strains, for 2 phases, in our DFT code (95 atoms): 2,780 s on 16 vCPUs (Intel Xeon 6975P-C).", "the phases relaxed again in r²SCAN, in our DFT code, with steps from PET-MAD (95 atoms): 136 s on 8 vCPUs (AMD EPYC).", "r²SCAN relaxations and responses to fields and strains, for 2 phases, in our DFT code (95 atoms): 3,161 s on 16 vCPUs (Intel Xeon).", "the phases relaxed again in PBEsol, in our DFT code, with steps from PET-MAD (95 atoms): 121 s on 8 vCPUs (Intel Xeon).", "PBEsol relaxations and responses to fields and strains, for 2 phases, in our DFT code (95 atoms): 2,068 s on 16 vCPUs (Intel Xeon).", "the phases relaxed again in LDA, in our DFT code, with steps from PET-MAD (95 atoms): 143 s on 8 vCPUs (Intel Xeon).", "LDA relaxations and responses to fields and strains, for 2 phases, in our DFT code (95 atoms): 895 s on 16 vCPUs (Intel Xeon 6975P-C).", "HSE06 single points in our DFT code, with a search for lower electronic states (95 atoms): 19 s on one H100."]}